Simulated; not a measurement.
{"formula": "Ga3AlO6", "space_group": "R-3", "property": "barrier to an ion's migration", "of": {"ion": "O", "charge": -2, "mechanism": "vacancy", "path": "the easiest"}, "method": {"name": "HSE06 in a supercell, on paths from nudged elastic bands in the learned potential PET-MAD", "program": "The DFT code, with UPET 0.3.1 and ASE 3.30 for the paths", "known_error": "In our tests on 21 barriers of charged defects in insulators, nearly all of them vacancies, HSE06 missed the measured one by 0.16 eV on average and was too low in 17, where r²SCAN missed by 0.13 eV."}, "notes": ["The barrier is the least energy, above the lowest form of one isolated vacancy, at which the hops that were found join into an endless path. The energy to make the vacancy, its binding to other defects, and zero-point motion are left out.", "The supercell has 80 atoms and repeats every 9.9 Å, with the crystal's lattice held. The vacancy is made by removing O²⁻, against a uniform background charge, so no polaron goes with it. The lattice is r²SCAN's, and HSE06's own could give another barrier. The potential has no notion of charge, so its own energies may be those of another charge.", "The potential's own figures come from structures that the learned potential PET-MAD relaxed and DFT didn't. The potential was trained on r²SCAN, and has no notion of charge.", "HSE06 samples the supercell's whole zone with one special k-point.", "Within one search, any second potential only recalculates the energies, with no atom moved, and its figures aren't given here.", "An element's sites are numbered in the order in which the structure lists them.", "The search follows a limited number of forms and hops, and can miss a lower path.", "Fixed settings of the search for hops, unless a run says otherwise: BFGS relaxes the defect's forms to 0.015 eV/Å or for 150 steps, whichever comes first. Each hop is first relaxed halfway along, in up to 5 of the roomiest ways past the atoms in between. Only hops that may bear on a barrier, and a few more, get a band, by one of those ways. Another way gets one only if its middle lies below that band's top, so a lower way can be missed. A band starts with 5 to 9 images between its ends, and has springs of 1 eV/Å² and the improved tangent. FIRE moves it to 0.3 eV/Å or for 25 steps, and then, with its top image climbing and looser limits for the others, to 0.04 eV/Å or for 80 steps. A band that passes a resting place is split there. A top image that hasn't settled is then moved on its own, by BFGS. A hop is given up if its ends relax to other places, if over 0.12 eV/Å is left on its top image, or if an atom jumps over 2.2 Å between images. In a larger cell BFGS relaxes each form and saddle to 0.01 eV/Å or for 110 steps, with a saddle kept from moving along its band. Any band still running 120 minutes into the search is stopped, and so is any relaxation at 180 minutes.", "Fixed settings of DFT's correction of a hop: it takes up to 10 quasi-Newton steps, which start from the potential's force constants and move no atom over 0.2 Å. They end once the next is predicted to change the energy by under 0.02 eV, or 0.06 after the last that is allowed, and that change is added. A saddle whose first forces reach 0.15 eV/Å (rms) is also tested by a step off it, if any step is left. HSE06 takes its own such steps after the semilocal functional's, from that one's geometry and force constants wherever it has settled the cell.", "The remaining notes are on the crystal's structure and ground state.", "The gap in r²SCAN is typically 20 to 30% too narrow, by our tests."], "caution": "Some of these results are doubtful; see the notes after them.", "structure": {"cell": {"a": 4.929, "c": 26.675}, "sites": [["Ga", "6c", 0, 0, 0.0737], ["Ga", "6c", 0, 0, 0.1784], ["Ga", "6c", 0, 0, 0.3213], ["Al", "6c", 0, 0, 0.4258], ["O", "18f", 0.001, 0.2994, 0.3759], ["O", "18f", 0.0109, 0.6955, 0.1246]], "relaxed_in": "r²SCAN", "starting_structure": "an ordered model of a disordered alloy, made by putting other elements into a structure from the Materials Project or the Crystallography Open Database and relaxing it with the learned potential PET-OMat"}, "values": {"barrier_eV": 1.38, "path_crosses_the_crystal": "in the ab plane", "hops_calculated_in_DFT": [{"between": "O1 and O1", "length_Å": 2.55, "direction": "along ⟨1 −1 0⟩", "saddle_above_the_lowest_form_eV": 0.91}, {"between": "O2 and O2", "length_Å": 2.65, "direction": "along ⟨1 −1 0⟩", "saddle_above_the_lowest_form_eV": 0.91}, {"between": "O2 and O1", "length_Å": 2.75, "saddle_above_the_lowest_form_eV": 1.38}, {"between": "O2 and O1", "length_Å": 2.64, "saddle_above_the_lowest_form_eV": 1.53}, {"between": "O1 and O1", "length_Å": 2.86, "saddle_above_the_lowest_form_eV": 1.58}, {"between": "O2 and O1", "length_Å": 2.83, "saddle_above_the_lowest_form_eV": 1.65}, {"between": "O2 and O2", "length_Å": 2.8, "saddle_above_the_lowest_form_eV": 1.7}, {"between": "O1 and O1", "length_Å": 2.72, "saddle_above_the_lowest_form_eV": 1.86}, {"between": "O2 and O2", "length_Å": 2.77, "saddle_above_the_lowest_form_eV": 1.89}], "energy_above_the_lowest_form_eV": {"O2": 0.0, "O1": 0.16}, "neighbours_of_the_moving_ion": {"at_the_limiting_saddle": "1 Al at 1.80 Å and 2 Ga at 2.06 to 2.26 Å", "nearest_other_atom_there": "O at 2.51 Å", "nearest_Al_there_had_they_not_moved": "1.69 Å", "nearest_Al_when_it_is_on_its_lattice_site": "1 at 1.98 Å"}, "by_the_learned_potential_alone": {"barrier_without_size_correction_eV": null, "energies_along_the_limiting_hop_without_size_correction_eV": [0.0, 0.34, 1.03, 1.39, 0.98, 0.4, 0.15], "limiting_hop_bows_by_Å": 0.4}}, "ground_state": {"method": "r²SCAN", "program": "dft", "energy_above_hull_meV_per_atom": 21, "magnetic_order": "none"}, "notes_on_the_results": {"notes": ["As the potential relaxes it in this supercell, without DFT, the vacancy is lowest at O2. It is 0.12 eV higher at O1. As DFT relaxed O1, an atom moved 0.8 Å, so its energy may be another form's.", "The barrier isn't corrected for the strain between the defect and its periodic copies, which is often worth 0.1 eV. The potential's correction, from a cell of 320 atoms (14.4 Å), wasn't applied, since the potential misses HSE06's energy for a form or saddle here by over 0.2 eV. By a sum over point charges, the charge's interaction with its copies makes the barrier too high by about 0.5 eV divided by the static permittivity, which wasn't calculated.", "For comparison, r²SCAN by the DFT code puts the limiting saddle 1.34 eV above the same form of the vacancy, in the same supercell, where HSE06 has 1.38.", "On the vacancy and the saddle as r²SCAN had relaxed them, HSE06 found forces of 0.03 and 0.03 eV/Å (rms), for which the change from relaxing, under 0.02 eV, was only estimated.", "Of 18 candidate hops, the potential has a finished band for 9. Those with no finished band include one from O2 to O2, of 2.88 Å in the ab plane, whose roughly relaxed middle lies at 2.33 eV.", "HSE06's barrier was sought only for the easiest path. In the semilocal functional, the easiest path takes 1.34 eV, and joining hops into one network in all three directions takes 1.68 eV, by a calculation that rests partly on structures which only the potential relaxed.", "The potential's own barrier has no value, since the vacancy's forms shift against each other by 1.40 eV between supercells of 80 and 320 atoms. Taken as they stand, its energies give 1.39 eV in this supercell."]}, "run_times": {"this_property": ["HSE06 single point, 12 runs: from 12 s (20 atoms, 25 k-points) to 48 s (79 atoms, 1 k-point, charged cell) on 16 vCPUs (AMD EPYC), summing to 7.6 min.", "r²SCAN single point, 29 runs: from 7 s (20 atoms, 25 k-points) to 27 s (79 atoms, 1 k-point, charged cell) on 4 vCPUs (AMD EPYC), summing to 9.0 min.", "The learned potential PET-MAD, relaxations and nudged elastic bands for a vacancy's hops, then single points of the smaller cell in PET-OMat (79 atoms, at least 9 paths, minima and saddles relaxed again with 319 atoms): 5.9 min on 16 vCPUs (Intel Xeon).", "The learned potential PET-MAD, finite-difference Hessian to precondition DFT's steps, 11 runs (79 atoms): 47 to 66 s each on 4 vCPUs (AMD EPYC), summing to 10 min.", "Together these used 4.9 vCPU-hours."]}}